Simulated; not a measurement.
{"formula": "Cs3Mg2Br5Cl2", "space_group": "I4/mmm", "property": "relaxed structure and formation energy", "method": {"name": "r²SCAN+rVV10", "program": "dft"}, "notes": ["A learned potential took the relaxation's first steps, and DFT finished it. No distortion of lower symmetry was looked for, except any that an order of spins or orbitals brings, so the crystal may be unstable against one.", "The hull is built from a list of measured and predicted phases of these elements, in the same method. Most of those were relaxed by a learned potential and then loosely by DFT, which in a few left the potential's cell as it was.", "A label such as Cs1 counts that element's sites, in the structure's order.", "The formation energy is relative to bcc Cs, hcp Mg, solid Br₂ and Cl₂ molecules.", "Our list of phases has no other structure of this formula, so none was compared.", "The gap of a halide in r²SCAN+rVV10 is typically 25 to 35% too narrow, by our tests."], "values": {"formation_energy_eV_per_atom": -2.017, "energy_above_hull_meV_per_atom": 39, "cohesive_energy_eV_per_atom": 3.35, "band_gap_eV": 4.19, "gap_is_direct": false, "least_direct_gap_eV": 4.46, "density_g_per_cm3": 3.9, "volume_Å3_per_atom": 32.56, "magnetic_order": "none", "dimensions_of_bonding": 3, "is_polar": false, "nearest_neighbours_Å": {"Mg–Cl": 2.45, "Mg–Br": 2.67, "Cs–Cl": 3.43, "Cs–Br": 3.63}, "neighbours": {"Cs1": "12 Br (8 at 3.75 and 4 at 3.77 Å) [CsBr₁₂ cuboctahedron]", "Cs2": "5 Cl (1 at 3.43 and 4 at 3.77 Å) and 4 Br at 3.63 Å", "Mg": "1 Cl at 2.45 Å and 5 Br (4 at 2.67 and 1 at 2.74 Å) [MgClBr₅ octahedron]", "Br1": "2 Mg at 2.74 Å (180° apart) and 4 Cs at 3.77 Å", "Br2": "2 Mg at 2.67 Å (175° apart) and 4 Cs (2 at 3.63 and 2 at 3.75 Å)", "Cl": "1 Mg at 2.45 Å and 5 Cs (1 at 3.43 and 4 at 3.77 Å)"}, "lowest_mixture_of_other_formulas": [{"formula": "CsMgBr3", "space_group": "P6_3/mmc", "share_of_atoms": 0.556, "formation_energy_eV_per_atom": -1.908, "structure_is_from": "the Materials Project"}, {"formula": "CsMgCl3", "space_group": "P6_3/mmc", "share_of_atoms": 0.278, "formation_energy_eV_per_atom": -2.352, "structure_is_from": "the Materials Project"}, {"formula": "CsBr", "space_group": "Pm-3m", "share_of_atoms": 0.167, "formation_energy_eV_per_atom": -2.06, "structure_is_from": "the Materials Project"}], "energy_above_that_mixture_meV_per_atom": 39}, "structure": {"cell": {"a": 5.335, "c": 27.449}, "sites": [["Cs", "2a", 0, 0, 0], ["Cs", "4e", 0, 0, 0.1858], ["Mg", "4e", 0, 0, 0.4001], ["Br", "2b", 0, 0, 0.5], ["Br", "8g", 0, 0.5, 0.0959], ["Cl", "4e", 0, 0, 0.3109]], "relaxed_in": "r²SCAN+rVV10", "before_relaxation": {"source": "a calculated one from the Alexandria database", "space_group": "I4/mmm", "cell": {"a": 5.465, "c": 27.831}, "sites": [["Cs", "2a", 0, 0, 0], ["Cs", "4e", 0, 0, 0.1852], ["Mg", "4e", 0, 0, 0.4001], ["Br", "2b", 0, 0, 0.5], ["Br", "8g", 0, 0.5, 0.0962], ["Cl", "4e", 0, 0, 0.3118]]}}, "notes_on_the_results": {"notes": ["Through its 5 Br and 1 Cl, Mg shares corners with 5 Mg (Mg–Br–Mg 175 to 180°). That count leaves out Cs.", "No moments survive from a start with parallel spins.", "The band gap is indirect, from the zone-boundary point k = (0.5, 0.5, 0.5) to Γ. The least direct gap lies at Γ. Here k is in the reciprocal axes of the conventional cell."], "on_the_method": {"known_error": "On compounds with a large volume per atom in our tests, it missed measured formation enthalpies by 0.06 eV per atom and volumes by 1.7% on average. Its competing phases and elements may have used any of our builds. Put on one zero, their energies agreed within 0.13 meV per atom in nine of ten, but about one magnetic run in fifty ended in another state."}}, "run_times": {"relaxation_and_ground_state": ["The learned potential PET-MAD, first guess at the structure, which DFT may not use (12 atoms): 15 s on 4 vCPUs (AMD EPYC).", "r²SCAN+rVV10 single point, 2 runs (12 atoms): 19 s (25 k-points, spin-polarised) and 21 s (100 k-points) on 4 vCPUs (Intel Xeon).", "r²SCAN+rVV10 relaxation (12 atoms, 25 k-points, 5 steps): 21 s on 4 vCPUs (Intel Xeon).", "r²SCAN+rVV10 single point with band energies, 2 runs (12 atoms, 25 k-points): 11 s (bands at 10 k-points) and 18 s (bands at 29 k-points) on 4 vCPUs (Intel Xeon).", "Together these used 7.0 vCPU-minutes."]}}